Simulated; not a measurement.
{"formula": "FeNiSb4", "space_group": "P2/m", "property": "electric field gradients and quadrupole couplings", "method": {"name": "r²SCAN", "program": "our DFT code", "known_error": "In our tests on 74 crystals, none a known magnet or with a U, 83 quadrupole couplings lay typically 10% from the measured ones, but small ones can be far off, and in four salts with nearly degenerate d orbitals Fe's Mössbauer splittings were mostly 1.6 to 3 times too large."}, "notes": ["The gradients are for atoms at rest. Vzz is the tensor's principal value of largest size. A coupling is the size of eQVzz/h, for the isotope's tabulated quadrupole moment Q (Stone, IAEA, INDC(NDS)-0833, 2021). A site's number counts its element's sites in the structure's order.", "Spin–orbit coupling is left out, which can move the gradients at and beside Sb. In our tests it moved some heavy elements' by next to nothing, and Bi's in Bi₂Se₃ by over half.", "The gradient at Ni is less sure than the known error says. In our repeats of gradients over 0.3 × 10²¹ V/m² that passed our other checks, our DFT code's and VASP's sizes differed by over a quarter at 17 of 48 sites of Ni and 12 of 44 of Ir, against 4% of all others.", "The gradients are those of the magnetic state, whose order, uneven filling of the orbitals or slight distortion can give a site a gradient or an asymmetry that the structure's symmetry forbids. Where it makes a site's atoms differ, the largest is given. An NQR line leaves out the hyperfine field of that order, which would split it.", "The remaining notes are on the crystal's structure and ground state.", "r²SCAN puts the magnetic metals Cr, Fe and Co too low in energy beside many of their compounds, so one that has been made can seem unstable, most of all where that element is among its competing phases.", "r²SCAN can give a metal moments that are too large, or that the real one lacks, and can choose the wrong order."], "caution": "Some of these results are doubtful; see the notes after them.", "values": {"sites": {"Fe": {"Vzz_1e21_V_per_m2": -7.74, "asymmetry": 0.74}, "Ni": {"Vzz_1e21_V_per_m2": -2.15, "asymmetry": 0.42, "isotope": "61Ni", "quadrupole_coupling_size_MHz": 8.41, "highest_NQR_line_MHz": 4.32}, "Sb1": {"Vzz_1e21_V_per_m2": -20.3, "asymmetry": 0.3, "Vzz_axis": "towards a neighbouring Fe", "isotope": "121Sb", "quadrupole_coupling_size_MHz": 267, "highest_NQR_line_MHz": 78.6}, "Sb2": {"Vzz_1e21_V_per_m2": -14.0, "asymmetry": 0.52, "Vzz_axis": "at 23° to its shortest bond (to Ni)", "isotope": "121Sb", "quadrupole_coupling_size_MHz": 184, "highest_NQR_line_MHz": 52.6}}}, "structure": {"cell": {"a": 5.536, "b": 3.51, "c": 6.425, "beta": 90.32}, "sites": [["Fe", "1a", 0, 0, 0], ["Ni", "1h", 0.5, 0.5, 0.5], ["Sb", "2m", 0.2002, 0, 0.3573], ["Sb", "2n", 0.2979, 0.5, 0.859]], "relaxed_in": "r²SCAN", "starting_structure": "a calculated one from the Materials Project"}, "ground_state": {"method": "r²SCAN", "program": "our DFT code", "energy_above_hull_meV_per_atom": 41, "magnetic_order": "antiferromagnetic"}, "notes_on_the_results": {"notes": ["By Löwdin's projections, Sb1's p orbital along the axis of Vzz holds 1.23 electrons, and the two across it 1.06 each on average; Sb2's p orbital along the axis of Vzz holds 1.23 electrons, and the two across it 1.08 each on average. These counts move charge from anions to cations, so they compare only between sites with like neighbours, and to about 0.03 electron. In our tests an imbalance of under 0.2 electron followed the gradient poorly.", "At Fe and Ni, a coarser mesh of k-points may change the gradient by up to a quarter, or by 0.04 × 10²¹ V/m² where it is small."]}, "run_times": {"this_property": ["Our DFT code, r²SCAN single point with electric field gradients, 2 runs (12 atoms, spin-polarised): 33 s (336 k-points) and 87 s (756 k-points) on 16 vCPUs (AMD EPYC).", "Our DFT code, r²SCAN single point (12 atoms, 336 k-points, spin-polarised): 40 s on 16 vCPUs (AMD EPYC).", "Together these used 43 vCPU-minutes."]}}